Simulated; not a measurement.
{"formula": "K2Sc2SnSe6", "space_group": "C2/m", "property": "orbital make-up of the electronic states", "method": {"name": "r²SCAN+rVV10, with Löwdin's projections of the states", "program": "our DFT code", "known_error": "In our tests on 61 crystals, our DFT code and VASP agreed within 0.05 eV on a centre and 1 point on a share nine times in ten, but another choice of orbitals often changes a share by 10 to 60% of itself, and typically moves a centre by 0.1 eV, or by 0.3 for an early metal's d and 0.7 for a metal's p."}, "notes": ["Our DFT code projects the states on free atoms' orbitals, made orthogonal by Löwdin's method, and our own script averages over energy, so counts and shares are approximate.", "A shell's centre is the mean energy of the middle 80% of its filled states, over all its element's atoms, and its marks are the means around their 10% and 90% points. Its count includes its share of the bonds, so a formally empty shell has one too.", "Energies are from the valence-band top, and states are counted down to −17 eV. A shell may have gaps between its marks, so its centre is a mean and needn't be a level. Weight in a distant band can pull a mark far out, and the centre too.", "The shares of the highest filled and the lowest empty state are means over any states that are degenerate with them. Those within 0.3 eV can differ, since a flatter band nearby can outweigh that state.", "The rest of the states lies in shells that aren't named, such as most elements' outer s, or in no orbital, as between the atoms. Most metals' empty p shells aren't projected on, so their neighbours' counts and shares take in part of that weight.", "The d shell of Sc is wide enough to take in part of the neighbours' states, so its weight in the filled states can be too high.", "These states are calculated without spin–orbit coupling, which would split Se 4p and Sn 5p.", "The remaining notes are on the crystal's structure and ground state.", "With spin–orbit coupling a gap in r²SCAN+rVV10 is usually too narrow, so it needn't be nearer the real one than the gap without."], "caution": "The crystal's structure or ground state is in some doubt; see the notes after the results.", "structure": {"cell": {"a": 6.756, "b": 11.768, "c": 8.071, "beta": 106.41}, "sites": [["K", "4g", 0, 0.1671, 0], ["Sc", "4h", 0, 0.3315, 0.5], ["Sn", "2c", 0, 0, 0.5], ["Se", "4i", 0.2656, 0, 0.3058], ["Se", "8j", 0.2339, 0.1652, 0.6966]], "relaxed_in": "r²SCAN+rVV10", "starting_structure": "a calculated one from the Alexandria database"}, "values": {"filled_shells": {"K 3p": {"electrons_per_atom": 6.0, "centre_eV": -13.51, "lower_mark_eV": -13.6, "upper_mark_eV": -13.2}, "Sc 3d": {"electrons_per_atom": 1.6, "centre_eV": null, "lower_mark_eV": null, "upper_mark_eV": -1.0}, "Sn 5s": {"electrons_per_atom": 1.2, "centre_eV": -7.48, "lower_mark_eV": -12.9, "upper_mark_eV": -6.2}, "Sn 5p": {"electrons_per_atom": 2.0, "centre_eV": null, "lower_mark_eV": null, "upper_mark_eV": -2.1}, "Se 4p": {"electrons_per_atom": 4.8, "centre_eV": -1.84, "lower_mark_eV": -3.6, "upper_mark_eV": -0.6}}, "shares_within_0.3_eV_of_the_valence_band_top_percent": {"Se 4p": 94, "Sc 3d": 3, "Sn 5p": 1, "the rest": 2}, "shares_within_0.3_eV_of_the_conduction_band_bottom_percent": {"Sc 3d": 36, "Se 4p": 33, "Sn 5s": 26, "the rest": 5}, "shares_of_the_highest_filled_state_percent": {"Se 4p": 96, "Sn 5p": 2, "Sc 3d": 1, "the rest": 1}, "shares_of_the_lowest_empty_state_percent": {"Sc 3d": 38, "Se 4p": 30, "Sn 5s": 26, "the rest": 6}}, "ground_state": {"method": "r²SCAN+rVV10", "program": "our DFT code", "energy_above_hull_meV_per_atom": 18, "magnetic_order": "none"}, "notes_on_the_results": {"notes": ["Part of Sc 3d lies far down, among the s bands, which pull its lower mark down to −8.2 eV, and can pull its centre too, which comes out at −2.11 eV, so neither is given as a value.", "Part of Sn 5p lies far down, among the s bands, which pull its lower mark down to −12.2 eV, and can pull its centre too, which comes out at −5.32 eV, so neither is given as a value.", "The highest energy at which K 3p holds most of the states is −13.38 eV, and the next band begins 0.10 eV above that.", "The remaining notes are on the crystal's structure and ground state.", "At its size, the gap in r²SCAN+rVV10 is typically 20 to 40% too narrow, by our tests, and can be under half the real one."]}, "run_times": {"this_property": ["Our DFT code, r²SCAN+rVV10 single point with density of states (11 atoms, 100 k-points, 700-point k-mesh for the density of states): 52 s on 16 vCPUs (Intel Xeon)."]}}